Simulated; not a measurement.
{"formula": "ZrAuZnSn", "space_group": "Pmmm", "property": "surface energy and work function", "of": {"face": "(0 1 0)", "terminations": ["ZrZn, with AuSn at 2.11 Å beneath it as cut", "AuSn, with ZrZn at 2.11 Å beneath it as cut"]}, "method": {"name": "r²SCAN on a slab", "program": "dft", "known_error": "In our r²SCAN tests, work functions were 0.2 eV too low on average and up to 0.7 (37 faces of 16 crystals), and five elements' mean surface energies within 21% of measurement; compounds' are untested."}, "notes": ["The surface stress is rough: in our test on one face of a metal, it went from 0.8 to 1.9 N/m with the mesh and the thickness.", "The cut breaks 11.1 Au–Zn (2.95 Å), 11.1 Zn–Sn (3.03 Å), 11.1 Zr–Au (3.03 Å) and 11.1 Zr–Sn (2.95 Å) bonds per nm², for the two new faces together.", "The slab's two sides differ, so its energy and stress are their means, and any pair of numbers is in the order of the terminations.", "The slab is bare and stoichiometric. A learned potential (PET-OMat) chose its cut and starting positions, from which r²SCAN relaxed it, with its middle held. A reconstruction may have been missed, and no other thickness was tried.", "The values leave out spin–orbit coupling."], "values": {"mean_surface_energy_J_per_m2": 1.41, "work_function_eV": [3.73, 4.67], "mean_tensile_surface_stress_averaged_over_directions_N_per_m": 1.5, "outer_atoms_move_out_from_slab_middle_A": [{"Zr": -0.06, "Zn": -0.01}, {"Au": -0.24, "Sn": 0.12}]}, "structure": {"cell": {"a": 4.132, "b": 4.213, "c": 4.354}, "sites": [["Zr", "1a", 0, 0, 0], ["Au", "1g", 0, 0.5, 0.5], ["Zn", "1d", 0.5, 0, 0.5], ["Sn", "1f", 0.5, 0.5, 0]], "relaxed_in": "r²SCAN", "starting_structure": "a calculated one from the Alexandria database", "slab": {"atoms": 16, "thickness_A": 16.9, "surface_cell": {"a": 4.13, "b": 4.35, "gamma": 90.0}}}, "ground_state": {"method": "r²SCAN", "program": "dft", "energy_above_hull_meV_per_atom": 23, "magnetic_order": "none"}, "notes_on_the_results": {"notes": ["Another cut of this face gives 1.43 J/m²."]}, "run_times": {"this_property": ["The learned potential PET-OMat, first guess at the structure, which DFT may not use (4 atoms): 6 s on 4 vCPUs (Intel Xeon).", "The learned potential PET-OMat, screening and relaxations of candidate slabs, 3 runs (at most 112 atoms): from 22 s (1 face) to 2.3 min (12 faces) on 16 vCPUs, summing to 3.1 min.", "r²SCAN relaxation in a fixed cell, 4 runs (cell with vacuum): from 13 s (16 atoms, 81 k-points, 4 steps) to 94 s (32 atoms, 45 k-points, 6 steps) on 16 vCPUs, summing to 3.5 min.", "r²SCAN single point, 5 runs: from 12 s (8 atoms, 1,456 k-points) to 80 s (32 atoms, 91 k-points, cell with vacuum) on 16 vCPUs, summing to 3.7 min.", "r²SCAN single point, 3 runs (4 atoms): from 28 s (2,730 k-points) to 73 s (2,430 k-points) on 4 vCPUs (Intel Xeon), summing to 2.2 min.", "Together these used 2.9 vCPU-hours.", "These runs were for 4 cuts of its faces together."]}}